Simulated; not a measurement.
{"material": "amorphous SiO₂/largely crystalline HfO₂ with an oxide layer of 75% Pb and 25% Th", "family": "dipole layers between amorphous silica and largely crystalline hafnia", "design": {"dopant": "Pb", "codopant": "Th", "share": 25}, "added_cations_1e14_per_cm2": {"Pb": 5.44, "Th": 1.81}, "method": "Learned potentials made this structure. NEP89 quenched the two films, and PET-MAD relaxed them, and then, with every mass set to 25 u, melted the middle of the stack at 5000 K, held it at 3200 K for 4.5 ps, cooled it to 1400 K in 9 ps and then to 100 K, and relaxed it. r²SCAN at 500 eV (PAW, Γ point, dipole correction) then relaxed it for up to 12 steps, towards 0.12 eV/Å. Atoms tagged 0 stayed where the potentials put them, and those tagged 2 moved as one body. The undoped stacks' and crystalline oxides' values were calculated beforehand in the DFT code, with the same PAW files. A threshold shift is the vacuum step of a blank, which is the same stack with a layer of HfO₂, less this stack's.", "check_against_measurements": "This method missed its check: for six elements, differences between mean shifts were 0.32 V off, where 0.25 was allowed and predicting no change gives 0.44. That supports a large change's direction, and not its size. The other quantities are unchecked. No measured shift was compared for Pb. No measured shift was compared for Th.", "limits": "There is no silicon channel, gate metal or fixed charge, and the layer was put at the interface by hand. The potentials have no explicit long-range electrostatics. PET-MAD's energies favour large dipoles more than r²SCAN's do, so it probably exaggerates differences between layers. The slab's free faces can set its gap. The melt's height is fixed by an assumed volume for each oxide, which the added thickness mostly repeats.", "note": "This is one small glass. Its step scatters from glass to glass by 0.6 to 1.2 V, depending on the layer, so only the mean of many is a prediction. A state's shares are as the DFT code divides it among the atoms, and another division would give other shares.", "zero_of_the_shifts": "The blank only adds HfO₂ to HfO₂, which should shift nothing, yet its vacuum step lies 0.26 ± 0.05 V from that of the stack with no layer, for an unknown cause. So the zero of these shifts is unsure by about that much, and those from the blank were mostly more negative than the measured ones.", "threshold_shift_of_all_cells_V": {"mean": -0.705, "standard_error": 0.078, "cells": 128, "mean_from_the_stack_with_no_layer": -0.44}, "r2SCAN": {"vacuum_step_hafnia_less_silica_eV": 0.002, "slab_gap_eV": 3.406, "highest_filled_state_shares": {"O": 0.8, "Si": 0.01, "Hf": 0.02, "Pb": 0.17, "Th": 0.0}, "lowest_empty_state_shares": {"O": 0.41, "Si": 0.03, "Hf": 0.04, "Pb": 0.52, "Th": 0.01}, "threshold_shift_V": -1.863, "largest_force_left_eV_per_angstrom": 0.07, "dopants": {"Pb": {"effective_coordination_number": 3.28, "oxygen_bond_angstrom": 2.321, "share_of_its_oxygens_on_Si": 0.21, "share_of_its_oxygens_on_Hf": 0.64}, "Th": {"effective_coordination_number": 6.74, "oxygen_bond_angstrom": 2.38, "share_of_its_oxygens_on_Si": 0.15, "share_of_its_oxygens_on_Hf": 0.69}}, "Si_O_Si_bridges": 45, "oxygens_on_one_Si": 6, "O_O_bonds": 0}, "structure_from_the_learned_potentials": {"cell_angstrom": [10.5, 10.5, 29.0], "elements": "O O O O Si O Si O O O O O Si O O Si Si Si O Si Si O O O Si O Si O O Si O O O Si O O O O O Si Si O O Si O O O O O Si Si O O O O O O Si Si O Si O O O Si Si O O Si O O Si O Hf Hf O O O O O O O O O O O O Hf O O Hf Hf O O O Hf Hf O O Hf O Hf Hf O Hf Hf Hf Hf O O Hf O Hf O O O O O O O O O O Hf O O O O Hf Hf Hf Hf O O O O Hf O Hf O O Hf O O Pb O O Pb O O O O Pb Pb O O Th O O Pb Th Pb", "tags": "010011110010000101000110111100010010000011101100100010111111000110101101212112222211122112221222111211121121112222121111211121222112122222212111111111111111111111", "positions_angstrom": [[7.958, 3.794, 7.457], [6.257, 8.608, 9.786], [5.118, 6.359, 5.157], [9.864, 5.05, 5.906], [2.995, 9.542, 9.46], [0.965, 2.773, 9.696], [4.582, 3.245, 9.973], [5.809, 10.253, 11.69], [9.252, 0.925, 7.608], [0.346, 1.408, 5.475], [4.897, 1.654, 10.161], [6.62, 9.999, 7.471], [1.799, 3.466, 8.419], [5.679, 4.941, 7.246], [5.818, 0.955, 5.298], [10.066, 7.848, 12.258], [1.825, 1.175, 6.153], [5.365, 8.774, 11.131], [1.164, 7.209, 6.364], [4.845, 2.131, 5.849], [5.746, 4.946, 5.613], [6.064, 3.783, 9.475], [5.612, 3.737, 13.798], [1.703, 10.051, 6.158], [0.854, 1.247, 10.319], [0.511, 5.431, 15.351], [7.379, 6.598, 11.567], [7.006, 5.061, 11.962], [5.318, 7.782, 7.487], [0.31, 5.913, 6.938], [3.46, 8.271, 5.812], [4.567, 3.929, 11.445], [8.858, 8.914, 8.637], [5.643, 9.071, 8.42], [3.74, 8.709, 10.745], [2.117, 8.838, 8.237], [7.311, 4.863, 5.148], [4.976, 3.59, 5.097], [1.847, 2.175, 7.441], [2.095, 8.552, 6.639], [9.267, 7.445, 9.298], [10.012, 9.452, 12.497], [7.484, 0.665, 9.785], [9.296, 1.217, 5.979], [8.589, 7.15, 12.535], [3.309, 3.681, 9.065], [4.357, 10.012, 8.738], [9.771, 6.56, 7.963], [7.991, 6.682, 10.037], [6.4, 3.652, 7.93], [5.002, 7.804, 5.887], [8.697, 2.614, 5.403], [10.309, 7.611, 10.61], [8.28, 0.032, 5.429], [10.051, 0.413, 9.899], [6.729, 2.35, 11.828], [0.758, 7.993, 16.065], [8.806, 0.067, 8.936], [6.293, 1.102, 10.848], [0.602, 7.243, 13.366], [6.719, 10.214, 5.834], [3.318, 1.574, 5.575], [5.481, 2.404, 7.359], [0.727, 1.34, 11.937], [0.009, 0.383, 13.114], [8.514, 4.124, 5.96], [2.152, 0.3, 10.0], [6.064, 8.851, 5.209], [5.994, 3.79, 12.263], [6.028, 7.514, 11.938], [1.253, 4.799, 7.67], [1.142, 6.855, 14.932], [6.194, 2.469, 22.08], [8.719, 9.397, 19.745], [7.658, 2.467, 23.472], [7.31, 2.551, 18.22], [10.084, 0.74, 20.273], [0.94, 5.97, 22.083], [0.941, 9.474, 22.079], [0.943, 2.473, 22.089], [8.916, 9.483, 21.882], [3.705, 7.723, 23.838], [10.099, 7.727, 20.148], [10.033, 4.208, 20.218], [7.375, 9.318, 18.017], [6.511, 4.215, 23.902], [3.668, 9.484, 21.883], [0.889, 0.707, 18.706], [2.335, 4.273, 19.523], [3.703, 4.221, 23.849], [5.081, 7.718, 22.373], [7.663, 5.966, 23.471], [5.762, 4.698, 16.551], [1.266, 7.722, 23.891], [8.919, 2.47, 21.89], [5.075, 0.72, 22.372], [6.133, 4.231, 18.691], [0.383, 2.781, 15.543], [2.168, 2.148, 18.042], [10.325, 0.723, 22.374], [7.613, 0.651, 19.885], [6.064, 7.72, 18.606], [3.436, 9.479, 19.765], [6.516, 7.718, 23.898], [3.31, 5.999, 19.799], [6.125, 0.707, 18.539], [7.663, 9.471, 23.468], [3.41, 2.483, 19.701], [2.403, 6.306, 17.695], [2.297, 0.709, 20.137], [2.413, 5.97, 23.468], [6.19, 9.469, 22.083], [2.412, 2.471, 23.477], [8.95, 4.222, 23.845], [4.822, 0.783, 20.183], [1.259, 0.72, 23.901], [3.214, 4.153, 16.106], [10.114, 9.538, 18.259], [2.132, 9.629, 18.044], [7.564, 4.265, 20.08], [8.95, 0.719, 23.847], [4.794, 5.976, 18.439], [7.564, 7.696, 19.987], [8.885, 5.936, 19.745], [6.508, 0.72, 23.897], [4.848, 2.495, 18.202], [3.701, 0.723, 23.845], [1.262, 4.224, 23.903], [10.328, 7.723, 22.37], [8.759, 2.54, 19.777], [0.827, 7.813, 18.221], [10.327, 4.219, 22.377], [4.777, 7.742, 20.251], [8.918, 5.972, 21.886], [8.955, 7.724, 23.839], [3.67, 5.968, 21.886], [2.412, 9.474, 23.467], [3.668, 2.475, 21.891], [5.075, 4.216, 22.377], [10.07, 2.317, 18.195], [6.192, 5.966, 22.086], [3.979, 6.001, 16.411], [4.79, 4.164, 20.247], [5.568, 7.522, 16.475], [7.723, 5.614, 15.932], [2.235, 7.741, 19.802], [10.205, 6.067, 18.143], [2.718, 9.707, 15.569], [4.887, 9.472, 18.381], [6.157, 0.648, 16.428], [8.055, 3.369, 15.463], [7.418, 5.928, 18.177], [2.155, 2.606, 14.096], [9.079, 1.461, 16.154], [1.171, 0.248, 14.227], [3.591, 1.348, 15.118], [5.273, 2.637, 15.719], [9.27, 1.255, 13.672], [2.803, 6.835, 14.957], [9.518, 3.576, 13.772], [1.101, 4.153, 17.366], [6.954, 9.191, 15.743]]}, "structure_after_r2SCAN": {"cell_angstrom": [10.5, 10.5, 29.0], "elements": "O O O O Si O Si O O O O O Si O O Si Si Si O Si Si O O O Si O Si O O Si O O O Si O O O O O Si Si O O Si O O O O O Si Si O O O O O O Si Si O Si O O O Si Si O O Si O O Si O Hf Hf O O O O O O O O O O O O Hf O O Hf Hf O O O Hf Hf O O Hf O Hf Hf O Hf Hf Hf Hf O O Hf O Hf O O O O O O O O O O Hf O O O O Hf Hf Hf Hf O O O O Hf O Hf O O Hf O O Pb O O Pb O O O O Pb Pb O O Th O O Pb Th Pb", "tags": "010011110010000101000110111100010010000011101100100010111111000110101101212112222211122112221222111211121121112222121111211121222112122222212111111111111111111111", "positions_angstrom": [[7.958, 3.794, 7.457], [6.26, 8.639, 9.789], [5.118, 6.359, 5.157], [9.864, 5.05, 5.906], [2.997, 9.543, 9.458], [0.993, 2.777, 9.709], [4.572, 3.225, 9.93], [5.795, 10.263, 11.692], [9.252, 0.925, 7.608], [0.346, 1.408, 5.475], [4.892, 1.64, 10.123], [6.62, 9.999, 7.471], [1.799, 3.466, 8.419], [5.679, 4.941, 7.246], [5.818, 0.955, 5.298], [10.028, 7.842, 12.13], [1.825, 1.175, 6.153], [5.353, 8.786, 11.129], [1.164, 7.209, 6.364], [4.845, 2.131, 5.849], [5.746, 4.946, 5.613], [6.065, 3.767, 9.465], [5.539, 3.898, 13.718], [1.703, 10.051, 6.158], [0.876, 1.245, 10.338], [0.508, 5.333, 15.007], [7.345, 6.601, 11.497], [6.97, 5.064, 11.839], [5.318, 7.782, 7.487], [0.31, 5.913, 6.938], [3.46, 8.271, 5.812], [4.514, 3.933, 11.377], [8.858, 8.914, 8.637], [5.643, 9.071, 8.42], [3.731, 8.714, 10.738], [2.117, 8.838, 8.237], [7.311, 4.863, 5.148], [4.976, 3.59, 5.097], [1.847, 2.175, 7.441], [2.095, 8.552, 6.639], [9.236, 7.434, 9.264], [9.909, 9.442, 12.282], [7.485, 0.672, 9.789], [9.296, 1.217, 5.979], [8.564, 7.136, 12.442], [3.324, 3.68, 9.002], [4.357, 10.012, 8.738], [9.771, 6.56, 7.963], [7.936, 6.691, 9.96], [6.4, 3.652, 7.93], [5.002, 7.804, 5.887], [8.697, 2.614, 5.403], [10.303, 7.55, 10.513], [8.28, 0.032, 5.429], [10.061, 0.449, 9.887], [6.667, 2.37, 11.82], [0.719, 7.873, 15.809], [8.81, 0.07, 8.948], [6.281, 1.107, 10.846], [0.624, 7.242, 13.141], [6.719, 10.214, 5.834], [3.318, 1.574, 5.575], [5.481, 2.404, 7.359], [0.813, 1.262, 11.958], [-0.103, 0.326, 13.026], [8.514, 4.124, 5.96], [2.161, 0.315, 9.952], [6.064, 8.851, 5.209], [5.943, 3.832, 12.201], [5.998, 7.507, 11.911], [1.253, 4.799, 7.67], [1.137, 6.779, 14.674], [6.082, 2.369, 21.745], [8.63, 9.298, 19.415], [7.547, 2.367, 23.138], [7.21, 2.435, 17.907], [9.982, 0.645, 19.933], [0.829, 5.87, 21.748], [0.83, 9.374, 21.745], [0.832, 2.373, 21.754], [8.805, 9.383, 21.547], [3.593, 7.623, 23.504], [9.996, 7.624, 19.816], [9.946, 4.105, 19.868], [7.281, 9.227, 17.703], [6.399, 4.115, 23.567], [3.556, 9.384, 21.548], [0.799, 0.605, 18.38], [2.244, 4.175, 19.185], [3.592, 4.121, 23.514], [4.969, 7.618, 22.038], [7.552, 5.866, 23.136], [5.662, 4.578, 16.288], [1.154, 7.622, 23.557], [8.808, 2.37, 21.555], [4.963, 0.62, 22.037], [6.047, 4.128, 18.386], [0.322, 2.743, 15.202], [2.08, 2.045, 17.712], [10.213, 0.623, 22.04], [7.514, 0.545, 19.568], [5.978, 7.617, 18.302], [3.336, 9.381, 19.436], [6.405, 7.618, 23.563], [3.212, 5.913, 19.477], [6.032, 0.592, 18.229], [7.552, 9.371, 23.134], [3.312, 2.379, 19.377], [2.338, 6.21, 17.393], [2.189, 0.613, 19.819], [2.302, 5.87, 23.134], [6.079, 9.369, 21.748], [2.3, 2.371, 23.142], [8.839, 4.122, 23.511], [4.718, 0.687, 19.845], [1.148, 0.62, 23.566], [3.117, 4.072, 15.78], [10.028, 9.438, 17.934], [2.055, 9.545, 17.715], [7.475, 4.165, 19.761], [8.839, 0.619, 23.512], [4.718, 5.88, 18.146], [7.465, 7.6, 19.673], [8.797, 5.836, 19.412], [6.396, 0.62, 23.563], [4.745, 2.386, 17.869], [3.59, 0.623, 23.51], [1.151, 4.124, 23.569], [10.217, 7.622, 22.035], [8.66, 2.433, 19.443], [0.744, 7.718, 17.9], [10.216, 4.119, 22.043], [4.671, 7.641, 19.925], [8.806, 5.872, 21.551], [8.844, 7.624, 23.504], [3.559, 5.867, 21.551], [2.3, 9.374, 23.132], [3.556, 2.375, 21.556], [4.964, 4.116, 22.042], [9.979, 2.226, 17.86], [6.08, 5.866, 21.752], [3.93, 5.923, 16.127], [4.69, 4.048, 19.918], [5.502, 7.401, 16.163], [7.58, 5.532, 15.588], [2.135, 7.654, 19.488], [10.128, 5.959, 17.815], [2.619, 9.78, 15.234], [4.797, 9.36, 18.064], [5.988, 0.518, 16.1], [8.015, 3.319, 15.188], [7.333, 5.829, 17.858], [2.155, 3.115, 13.822], [9.0, 1.375, 15.807], [0.768, -0.017, 14.315], [3.418, 1.45, 14.552], [5.11, 2.508, 15.464], [9.119, 1.248, 13.369], [2.789, 6.748, 14.66], [9.452, 3.57, 13.503], [0.975, 4.054, 17.105], [6.89, 9.092, 15.438]]}, "run_times": ["melt and quench of 2 cells with the learned potential PET-MAD, 64 runs (162 atoms): 2,107 to 6,017 s each on 4 vCPUs (AMD EPYC, Intel Xeon).", "r²SCAN relaxation, 128 runs (162 atoms): 150 to 1,161 s each on 16 vCPUs (AMD EPYC, Intel Xeon).", "HSE06 single point, 4 runs (162 atoms): 513 to 1,019 s each on 16 vCPUs (AMD EPYC, Intel Xeon)."]}